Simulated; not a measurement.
{"material": "amorphous Ta₄₅Te₅₅ oxide", "nominal_atomic_percent": {"O": 68.99, "Ta": 13.95, "Te": 17.05}, "how_its_cells_were_made": "The learned potential PET-MAD-S 1.6 cooled 6 melts of about 100 atoms (starting temperature 3700 to 4400 K) at 82 to 97 K/ps, with its pressure corrected to DFT's, to 45% of their starting temperature, and then to 300 K in a few ps. VASP, in r²SCAN+rVV10 without spin, then relaxed each glass's atoms and volume at 0 K. Springs kept the hot anions from pairing. So fast a quench leaves more disorder than a real glass has, and the composition may really crystallise or unmix.", "cell": "Number 4 of 6. One cell's values scatter about the glass's.", "atoms_in_the_cell": {"O": 69, "Ta": 14, "Te": 17}, "structure": {"method": "A learned potential's quench, last relaxed in r²SCAN+rVV10 by our DFT code.", "cubic_cell_side_angstrom": 11.497, "positions_angstrom": {"O": [[2.54, 4.99, 3.78], [0.65, 7.46, 7.64], [0.54, 6.77, 2.37], [6.64, 3.96, 3.35], [4.79, 3.08, 1.06], [4.5, 9.4, 1.18], [6.89, 5.53, 5.42], [2.97, 7.52, 3.23], [3.49, 10.67, 3.9], [3.73, 4.39, 10.0], [4.39, 4.24, 5.67], [0.03, 7.48, 11.17], [7.75, 10.55, 5.3], [8.3, 11.15, 2.48], [2.03, 3.9, 6.35], [9.18, 10.64, 11.09], [4.93, 7.24, 8.68], [2.18, 6.85, 9.77], [6.26, 4.3, 7.84], [1.52, 9.51, 9.58], [6.23, 4.64, 10.77], [2.41, 2.56, 2.56], [6.65, 1.97, 9.58], [8.5, 10.43, 8.57], [5.62, 0.57, 1.49], [6.44, 9.25, 7.43], [4.43, 6.89, 11.42], [10.31, 10.67, 3.7], [3.13, 0.2, 1.1], [9.16, 4.6, 4.18], [4.55, 2.43, 3.74], [10.5, 3.06, 6.21], [7.14, 8.48, 9.97], [3.52, 11.37, 10.04], [8.89, 3.61, 10.73], [0.94, 10.15, 1.62], [10.13, 8.89, 1.58], [5.83, 8.08, 2.89], [10.17, 5.72, 9.24], [1.18, 11.39, 5.02], [4.93, 5.68, 1.93], [8.48, 5.05, 1.6], [0.9, 4.87, 8.94], [10.25, 9.25, 6.59], [7.08, 9.66, 0.7], [10.16, 0.27, 5.9], [0.52, 1.37, 1.22], [0.11, 5.38, 4.75], [8.91, 3.48, 8.37], [1.57, 9.59, 6.41], [2.4, 2.28, 11.19], [9.79, 2.0, 3.7], [8.12, 1.78, 5.91], [11.39, 3.75, 11.29], [11.3, 2.3, 8.83], [10.15, 8.29, 9.17], [3.06, 1.54, 5.79], [2.56, 4.72, 0.81], [2.41, 8.11, 0.68], [1.04, 2.66, 4.59], [0.0, 3.85, 2.47], [2.4, 6.89, 5.78], [3.92, 9.22, 6.24], [2.61, 2.68, 8.4], [2.13, 0.15, 7.77], [7.01, 1.24, 3.78], [5.12, 11.36, 6.02], [7.47, 2.47, 1.21], [0.43, 8.41, 4.36]], "Ta": [[2.97, 3.32, 4.44], [7.18, 3.62, 9.45], [8.74, 0.51, 4.39], [10.87, 3.59, 4.29], [0.5, 8.24, 1.28], [4.51, 4.81, 0.24], [11.39, 10.0, 5.17], [4.33, 7.52, 1.99], [0.14, 6.89, 9.33], [1.42, 6.58, 4.14], [1.33, 3.33, 1.11], [10.62, 3.83, 9.55], [3.08, 10.95, 5.6], [6.02, 2.22, 2.56]], "Te": [[7.44, 10.38, 10.38], [9.92, 10.76, 1.57], [2.77, 4.59, 8.35], [1.7, 0.39, 2.34], [6.03, 9.78, 5.61], [1.49, 2.09, 6.84], [6.19, 3.83, 5.94], [1.69, 11.39, 9.58], [6.68, 7.57, 8.34], [7.7, 5.51, 3.48], [2.51, 8.12, 7.17], [10.29, 9.94, 8.35], [3.32, 8.17, 10.48], [9.11, 3.34, 1.15], [9.51, 1.75, 7.17], [5.95, 10.19, 2.13], [4.04, 1.35, 11.34]]}}, "density": {"method": "The volume that VASP's r²SCAN+rVV10 gave after the learned potential's quench.", "known_error": "It was 4% from the measured density (root mean square) in 45 oxide glasses and dense films.", "g_per_cm3": 6.34}, "thermal_conductivity": {"method": "Calculated by the harmonic theory of Allen and Feldman, in r²SCAN+rVV10 without spin, by our plane-wave PAW DFT code. That relaxed the cell's atoms again at its volume, to 0.003 eV/Å, and found its force constants by perturbation theory, at 500 eV and Γ. They were interpolated to 4×4×4 wavevectors, with the long-ranged forces of the Born charges. A mode's diffusivity sums its couplings to the others by the heat flux, and we gave that sum's delta function a Gaussian's standard deviation of 1 meV, which is four spacings of the lower half of the modes. The modes have Bose–Einstein statistics, and the structure is frozen at every temperature. Anharmonicity, the long free paths of sound waves, any electrons' heat and a film's interfaces are left out.", "known_error": "It usually reads low, and it failed its check on films. For about 55 bulk oxide glasses at room temperature, it gave a median 0.8 of the measured value, and 0.65 to 1.1 for eight in ten. About a quarter of those were measured as diffusivities, which we multiplied by our own heat capacities. For 19 oxide and nitride films the median was 0.8 too, but that range was 0.5 to 1.6, and it predicted the changes between one laboratory's films no better than assuming none. In–Zn and In–Ga–Zn oxides read 0.45 to 0.75, and no oxide of Hf or Zr could be checked. Other temperatures are nearly unchecked, and the cold values can be much lower still, as Si₃N₄'s was at 100 K.", "at_300_k_w_per_m_k": 0.571, "along_x_y_and_z_at_300_k_w_per_m_k": [0.593, 0.504, 0.615], "by_temperature_w_per_m_k": {"100 K": 0.312, "150 K": 0.411, "200 K": 0.482, "250 K": 0.533, "300 K": 0.571, "400 K": 0.619, "500 K": 0.646, "600 K": 0.663}}, "dielectric_response": {"method": "Perturbation theory in r²SCAN+rVV10 by our DFT code, on a shifted 2×2×2 mesh, with the ions' part from the harmonic modes at Γ. One soft mode can dominate that part in a cell.", "known_error": "These weren't themselves checked against measurements. In 356 oxide cells both constants were a median 2% above those of a method in VASP, whose static constant erred by about 25% against measured oxides. That one was 1.6 to 1.8 times too high for five of nine films with much La or Zr, and only 0.4 to 0.6 of the four highest measured constants, those of Nb₂O₅, SrTa₂O₆, LaLuO₃ and a bismuth borate.", "electronic_dielectric_constant": 4.39, "static_dielectric_constant": 22.3, "mean_born_charges_e": {"O": -2.36, "Ta": 6.4, "Te": 4.3}}, "run_times": ["r²SCAN+rVV10 relaxation, perturbation theory with a field and Allen–Feldman sums in our DFT code (100 atoms): 633 s on 16 vCPUs (AMD EPYC)."]}